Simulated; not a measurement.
{"formula": "ZrFe4Cu", "space_group": "F-43m", "property": "relaxed structure and formation energy", "method": {"name": "r²SCAN", "program": "dft", "known_error": "On magnetic metals in our tests, it missed measured formation enthalpies by 0.08 eV per atom and volumes by 2% on average. Its competing phases and elements may have used any of our builds. Put on one zero, their energies agreed within 0.13 meV per atom in nine of ten, but about one magnetic run in fifty ended in another state."}, "notes": ["A learned potential took the relaxation's first steps, and DFT finished it. No distortion of lower symmetry was looked for, except any that an order of spins or orbitals brings, so the crystal may be unstable against one.", "The hull is built from a list of measured and predicted phases of these elements, in the same method. Most of those were relaxed by a learned potential and then loosely by DFT, which in a few left the potential's cell as it was.", "In our tests the cohesive energies of 22 transition metals missed by 0.4 eV per atom on average, and a compound carries its elements' errors in proportion.", "The states at the Fermi level are averaged over about 0.1 eV.", "The formation energy is relative to ω-Zr (lower in r²SCAN than its usual form), ferromagnetic bcc Fe and fcc Cu.", "Our list of phases has no other structure of this formula, so none was compared.", "r²SCAN puts the magnetic metals Cr, Fe and Co too low in energy beside many of their compounds, so one that has been made can seem unstable, most of all where that element is among its competing phases. In our tests, the formation energies of CoSb, Co₂P, Zr₂Co, HfCo₂, FeGe, FeSi and Cr₃Si lay about 0.1 to 0.2 eV per atom above measured ones, but those of Pt's alloys with Cr or Fe (CrPt₃, FePt, FePt₃ and Fe₃Pt) lay about as far below.", "r²SCAN can give a metal moments that are too large, or that the real one lacks, and can choose the wrong order."], "structure": {"cell": {"a": 6.885}, "sites": [["Zr", "4a", 0, 0, 0], ["Fe", "16e", 0.6256, 0.6256, 0.6256], ["Cu", "4c", 0.25, 0.25, 0.25]], "relaxed_in": "r²SCAN", "before_relaxation": {"source": "a calculated one from the Alexandria database", "space_group": "F-43m", "cell": {"a": 6.803}, "sites": [["Zr", "4a", 0, 0, 0], ["Fe", "16e", 0.6239, 0.6239, 0.6239], ["Cu", "4c", 0.25, 0.25, 0.25]]}}, "values": {"formation_energy_eV_per_atom": 0.009, "energy_above_hull_meV_per_atom": 128, "cohesive_energy_eV_per_atom": 4.7, "band_gap_eV": 0.0, "states_at_fermi_level_per_eV_per_atom": 0.4, "unenhanced_sommerfeld_coefficient_mJ_per_K2_per_mol_of_atoms": 0.95, "density_g_per_cm3": 7.7, "volume_Å3_per_atom": 13.6, "magnetic_order": "ferrimagnetic", "kind_of_order_is_decided_in_this_method": true, "net_moment_μB_per_formula_unit": 8.92, "dimensions_of_bonding": 3, "is_polar": false, "nearest_neighbours_Å": {"Fe–Fe": 2.42, "Zr–Fe": 2.85, "Fe–Cu": 2.86}, "neighbours": {"Zr": "12 Fe at 2.85 Å and 4 Cu at 2.98 Å", "Fe": "6 Fe (3 at 2.42 and 3 at 2.45 Å), 3 Zr at 2.85 Å and 3 Cu at 2.86 Å [icosahedron]", "Cu": "12 Fe at 2.86 Å and 4 Zr at 2.98 Å"}, "lowest_mixture_of_other_formulas": [{"formula": "ZrFe5", "space_group": "F-43m", "share_of_atoms": 0.726, "formation_energy_eV_per_atom": -0.113, "structure_is_by_analogy": true}, {"formula": "Zr14Cu51", "space_group": "P-6", "share_of_atoms": 0.212, "formation_energy_eV_per_atom": -0.176, "structure_is_from": "the Materials Project"}, {"formula": "Fe", "share_of_atoms": 0.062}], "energy_above_that_mixture_meV_per_atom": 128}, "run_times": {"relaxation_and_ground_state": ["The learned potential PET-OMat, first guess at the structure, which DFT may not use (6 atoms): 9 s on 4 vCPUs (AMD EPYC).", "r²SCAN single point, 2 runs (6 atoms, spin-polarised): 13 s (5×5×5 k-mesh) and 16 s (8×8×8 k-mesh, light settings) on 4 vCPUs (AMD EPYC).", "r²SCAN relaxation (6 atoms, 8×8×8 k-mesh, spin-polarised, 5 steps): 18 s on 4 vCPUs (AMD EPYC).", "r²SCAN relaxation, 3 runs (12 atoms, 256 k-points, spin-polarised): from 19 s (5 steps) to 37 s (8 steps) on 16 vCPUs (AMD EPYC), summing to 87 s.", "r²SCAN single point, 9 runs: from 6 s (6 atoms, 8×8×8 k-mesh, light settings) to 41 s (12 atoms, 256 k-points, spin-polarised, light settings) on 4 vCPUs (AMD EPYC), summing to 3.7 min.", "r²SCAN single point (12 atoms, 500 k-points, spin-polarised): 17 s on 16 vCPUs (AMD EPYC).", "r²SCAN single point with band energies (6 atoms, 10×10×10 k-mesh, bands at 108 k-points, spin-polarised): 26 s on 4 vCPUs (AMD EPYC).", "Together these used 48 vCPU-minutes."]}}